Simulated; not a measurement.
{"formula": "Ba8MgIn2", "space_group": "Immm", "property": "electric field gradients and quadrupole couplings", "method": {"name": "r²SCAN", "program": "dft", "known_error": "In our tests on 74 crystals, none a known magnet or with a U, 83 quadrupole couplings lay typically 10% from the measured ones, but small ones can be far off, and in four salts with nearly degenerate d orbitals Fe's Mössbauer splittings were mostly 1.6 to 3 times too large."}, "notes": ["The gradients are for atoms at rest. Vzz is the tensor's principal value of largest size. A coupling is the size of eQVzz/h, for the isotope's tabulated quadrupole moment Q (Stone, IAEA, INDC(NDS)-0833, 2021). A site's number counts its element's sites in the structure's order.", "Spin–orbit coupling is left out, which can move the gradients at and beside In. In our tests it moved some heavy elements' by next to nothing, and Bi's in Bi₂Se₃ by over half.", "The gradients are those of the magnetic state, whose order, uneven filling of the orbitals or slight distortion can give a site a gradient or an asymmetry that the structure's symmetry forbids. Where it makes a site's atoms differ, the largest is given. An NQR line leaves out the hyperfine field of that order, which would split it."], "caution": "Some of these results are doubtful; see the notes after them.", "structure": {"cell": {"a": 5.933, "b": 10.06, "c": 17.333}, "sites": [["Ba", "4g", 0, 0.326, 0], ["Ba", "4i", 0, 0, 0.1436], ["Ba", "8l", 0, 0.2136, 0.3405], ["Mg", "2b", 0, 0.5, 0.5], ["In", "4j", 0.5, 0, 0.3042]], "relaxed_in": "r²SCAN", "starting_structure": "a calculated one from the Alexandria database"}, "values": {"sites": {"Ba1": {"Vzz_1e21_V_per_m2": -7.12, "asymmetry": 0.02, "isotope": "137Ba", "quadrupole_coupling_size_MHz": 40.6, "highest_NQR_line_MHz": 20.3}, "Ba2": {"Vzz_1e21_V_per_m2": 11.7, "asymmetry": 0.07, "isotope": "137Ba", "quadrupole_coupling_size_MHz": 66.5, "highest_NQR_line_MHz": 33.3}, "Ba3": {"Vzz_1e21_V_per_m2": -4.61, "asymmetry": 0.87, "isotope": "137Ba", "quadrupole_coupling_size_MHz": 26.3, "highest_NQR_line_MHz": 14.7}, "Mg": {"Vzz_1e21_V_per_m2": 0.8, "asymmetry": 0.91, "isotope": "25Mg", "quadrupole_coupling_size_MHz": 3.83, "highest_NQR_line_MHz": 1.03}, "In": {"Vzz_1e21_V_per_m2": -4.56, "asymmetry": 0.86, "Vzz_axis": "along a", "isotope": "115In", "quadrupole_coupling_size_MHz": 85.2, "highest_NQR_line_MHz": 13.3}}}, "ground_state": {"method": "r²SCAN", "program": "dft", "energy_above_hull_meV_per_atom": 50, "magnetic_order": "ferrimagnetic"}, "notes_on_the_results": {"notes": ["By Löwdin's projections, In's p orbital along the axis of Vzz holds 0.83 electrons, and the two across it 0.80 each on average. These counts move charge from anions to cations, so they compare only between sites with like neighbours, and to about 0.03 electron. In our tests an imbalance of under 0.2 electron followed the gradient poorly.", "At Ba1, Ba2, Ba3 and Mg, a coarser mesh of k-points may change the gradient by up to a quarter, or by 0.04 × 10²¹ V/m² where it is small.", "Where the asymmetry is near 1, Vzz's sign and axis say little.", "The remaining notes are on the crystal's structure and ground state.", "Another structure of this formula, one from Alexandria in space group C2/m, lies 40 meV per atom below the crystal.", "DFT often gives a metal weak moments that the real one lacks, so this one's may not be real."]}, "run_times": {"this_property": ["r²SCAN single point with electric field gradients, 2 runs (11 atoms, spin-polarised): 32 s (192 k-points) and 2.7 min (384 k-points) on 16 vCPUs.", "r²SCAN single point (11 atoms, 192 k-points, spin-polarised): 1.7 min on 16 vCPUs (Intel Xeon).", "Together these used 79 vCPU-minutes."]}}